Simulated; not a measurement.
{"formula": "Ba3Ga2ZrO8", "space_group": "P-3m1", "property": "effective masses", "method": {"name": "r²SCAN without spin–orbit coupling or phonons, as the bare bands' conductivity masses, averaged over each edge's carriers at 300 K", "program": "The DFT code and BoltzTraP2 26.3.1", "known_error": "We have no test on bands as narrow as its holes', whose masses depend strongly on the functional, and whose real carriers often hop as small polarons, while in our tests the electrons' masses of 12 semiconductors were 8% off HSE06's."}, "notes": ["A carrier's mass is the harmonic mean over directions.", "The distance to the next band is the least at one k-point, among the states within 0.1 eV of the edge.", "The remaining notes are on the crystal's structure and ground state.", "The gap in r²SCAN is typically 20 to 30% too narrow, by our tests."], "values": {"electron_mass_mₑ": 0.81, "electron_masses_by_direction_mₑ": {"in the ab plane": 0.71, "along c": 1.1}, "electron_density_of_states_mass_mₑ": 0.73, "effective_density_of_conduction_states_at_300_K_per_cm3": 1.6e+19, "conduction_bottom_at": "Γ", "distance_to_the_next_conduction_band_eV": 0.04, "hole_mass_mₑ": 5.2, "hole_masses_by_direction_mₑ": {"in the ab plane": 4.1, "along c": 12}, "hole_density_of_states_mass_mₑ": 7.3, "effective_density_of_valence_states_at_300_K_per_cm3": 5e+20, "valence_top_at": "K", "distance_to_the_next_valence_band_eV": 0.0}, "structure": {"cell": {"a": 5.83, "c": 7.465}, "sites": [["Ba", "1a", 0, 0, 0], ["Ba", "2d", "1/3", "2/3", 0.3352], ["Ga", "2d", "1/3", "2/3", 0.7774], ["Zr", "1b", 0, 0, 0.5], ["O", "2d", "1/3", "2/3", 0.0143], ["O", "6i", 0.1661, 0.8339, 0.6682]], "relaxed_in": "r²SCAN", "starting_structure": "a calculated one from the Alexandria database"}, "ground_state": {"method": "r²SCAN", "program": "dft", "energy_above_hull_meV_per_atom": 44, "magnetic_order": "none"}, "run_times": {"this_property": ["r²SCAN single point with band energies (14 atoms, 48 k-points, bands at 38 k-points): 13 s on 4 vCPUs (AMD EPYC).", "r²SCAN single point with band energies, 4 runs (14 atoms, 48 k-points): from 11 s (bands at 114 k-points) to 24 s (bands at 320 k-points) on 16 vCPUs (AMD EPYC), summing to 60 s.", "BoltzTraP2, band interpolation and Boltzmann transport (14 atoms, 7 bands, 326 irreducible k-points): 5 s on 4 vCPUs (AMD EPYC).", "Together these used 17 vCPU-minutes."]}}